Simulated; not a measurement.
{"formula": "FeSb2Se4", "space_group": "C2/m", "property": "magnetic ground state among collinear orders", "method": {"name": "r²SCAN+rVV10", "program": "dft", "known_error": "On insulators without a U in our tests, it told rightly whether a magnet has a net moment or is an antiferromagnet in 124 of 135, missed measured ordered moments by 0.4 μB on average, and gave an order to 9 of 22 that really have none."}, "notes": ["The moments are spins alone, and a site's is that within a sphere whose radius is about 0.4 of its atom's shortest bond.", "A label such as Fe1 counts that element's sites, in the structure's order.", "The values with spin–orbit coupling rest on a further run, with no atom moved and the spins started along c. All the others leave it out.", "Without a U, the gap in r²SCAN+rVV10 of a compound with moments on an open d shell can be several times too narrow."], "caution": "Some of these results are doubtful; see the notes after them.", "structure": {"cell": {"a": 12.898, "b": 3.946, "c": 15.376, "beta": 114.63}, "sites": [["Fe", "2a", 0, 0, 0], ["Fe", "2d", 0, 0.5, 0.5], ["Sb", "4i", 0.147, 0, 0.3767], ["Sb", "4i", 0.223, 0, 0.8657], ["Se", "4i", 0.1516, 0, 0.55], ["Se", "4i", 0.1542, 0, 0.1697], ["Se", "4i", 0.3865, 0, 0.0401], ["Se", "4i", 0.4867, 0, 0.3262]], "relaxed_in": "r²SCAN+rVV10", "starting_structure": "a calculated one from the Open Quantum Materials Database"}, "values": {"magnetic_order": "antiferromagnetic", "kind_of_order_is_decided_in_this_method": false, "net_moment_μB_per_formula_unit": 0.0, "site_moments_μB": {"Fe1": [3.36, -3.36], "Fe2": [3.39, -3.39], "Se4": [0.03, -0.03]}, "with_spin_orbit": {"sizes_of_spin_moments_μB": {"Fe": 3.38}}, "without_it_on_the_same_k_points": {"sizes_of_spin_moments_μB": {"Fe": 3.38}}, "list_of_orders": [{"order": "the ground state's order (spins opposed in all of the Fe1–Fe1 pairs at 3.94 Å, half at 6.76 Å and none of the Fe1–Fe2 pairs at 7.72 Å)", "energy_meV_per_magnetic_atom": -28}, {"order": "spins opposed in all of the Fe1–Fe1 pairs at 3.94 Å, half at 6.76 Å and half of the Fe1–Fe2 pairs at 7.72 Å", "energy_meV_per_magnetic_atom": -27}, {"order": "spins opposed in all of the Fe1–Fe1 pairs at 3.94 Å, half at 6.76 Å and all of the Fe1–Fe2 pairs at 7.72 Å", "energy_meV_per_magnetic_atom": -26}, {"order": "parallel spins", "energy_meV_per_magnetic_atom": 0}]}, "ground_state": {"method": "r²SCAN+rVV10", "program": "dft", "energy_above_hull_meV_per_atom": 40}, "notes_on_the_results": {"notes": ["By their coarse meshes of k-points, the list's energies can be several meV off.", "The magnetic order is undecided, since an order in a larger cell might lie lower by a rougher run, and the search that included it couldn't be completed. The values are for the lowest of the others. Spins are opposed in all of the Fe1–Fe1 pairs at 3.95 Å and in all of the Fe2–Fe2 pairs at 3.95 Å. The spins form alternating (1 1 −1) layers, 3.7 Å apart.", "This is the lowest state found from ten collinear starts. The list's distances and energies, per Fe, are from rougher runs with fewer k-points, on the structure relaxed from parallel spins. With the two compared states relaxed and with the full k-points, this state lies 31 meV per Fe below parallel spins. The list leaves out further states, from −24 up. In the list, the state at 0 is a metal.", "In its magnetic order, a distortion strains the crystal by up to 0.7% and shifts atoms by up to 0.03 Å, which is averaged out in the structure that is given."]}}